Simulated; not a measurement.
{"formula": "Sr2CdGe2OS6", "space_group": "P-42_1m", "property": "the gap and the moments in HISS, a hybrid with two range separations", "method": {"name": "a middle-range hybrid, starting from the crystal as relaxed in r²SCAN", "program": "dft", "run_in": "HISS", "in_general": "HISS has exact exchange only at middle range (Lucero et al., 2012). Spin–orbit coupling and zero-point motion are left out. Allowing for those, in our tests it usually beat HSE06 in main-group semiconductors above 1.5 eV (tetrahedral ones mostly within 0.3), copper and silver halides, and wide-gap ionic crystals, though there it stays too narrow. Narrower gaps were too wide, and transition-metal oxides' by up to 3 eV. The DFT code gives the levels and the moments, and our own scripts find the band edges among them.", "caveats": ["The authors of HISS fitted its three parameters partly to the band gaps of a small set of solids, and this crystal may have been among them."]}, "notes": ["The DFT code calculated the crystal as relaxed in r²SCAN, with no atom moved, in HISS, which has exact exchange only at middle range, on PBE: at most 36%, where two electrons are 0.8 Å apart, and none where they meet or are far apart."], "structure": {"cell": {"a": 9.665, "c": 6.24}, "sites": [["Sr", "4e", 0.1558, 0.6558, 0.4875], ["Cd", "2a", 0, 0, 0], ["Ge", "4e", 0.3762, 0.8762, 0.0951], ["O", "2c", 0, 0.5, 0.788], ["S", "4e", 0.3664, 0.8664, 0.7507], ["S", "8f", 0.0623, 0.1848, 0.7345]], "relaxed_in": "r²SCAN", "starting_structure": "a measured one from the Crystallography Open Database"}, "values": {"band_gap_by_HISS_in_eV": 4.17, "excess_of_the_least_direct_gap_over_the_band_gap_by_HISS_in_eV": 0.06}, "notes_on_the_results": {"notes": ["Band gap (HISS): 4.17 eV, indirect, from A to Γ. The least direct gap is 4.23 eV, at Γ. r²SCAN's own gap is 2.90 eV, from Z to Γ, and its least direct gap is 2.98 eV."]}, "run_times": {"this_calculation": ["HISS single point with band energies (24 atoms, 16 k-points, bands at 2 k-points): 2.3 min on 16 vCPUs (AMD EPYC)."]}}